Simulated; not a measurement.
{"formula": "NbB3", "space_group": "C2/c", "property": "electron–phonon coupling and superconductivity", "method": {"name": "Harmonic phonons and their coupling to the electrons by linear response in PBEsol, without spin–orbit coupling, and then the isotropic Eliashberg equations, with an assumed μ* of 0.13, the conventional value (arXiv:cond-mat/9604124), which we take at the phonons' root mean square energy", "program": "dft", "known_error": "In our tests on 33 superconductors, which were without spin–orbit coupling, it missed the measured transition temperatures by a factor of about two on average, and 19 values of λ that are inferred from experiment by a factor of 1.4."}, "notes": ["The mesh of phonons stands for a supercell 11 Å wide. The electrons' smearing of 0.4 eV, with which the phonons were calculated, can hide a weak charge-density wave. For the sums over the Fermi surface, the phonons and their coupling were interpolated onto a much denser mesh.", "Our own script gets the gap at 0 K, which is Δ and not 2Δ, from the isotropic transition by Mitrović's fit, the coherence length from that gap, and the penetration depth from λ and the plasma energy, as means over directions for a crystal without defects.", "It's in PBEsol since the DFT code's linear response in r²SCAN, as we've set it up, could have outlasted the time that we give a run."], "caution": "Some of these results are doubtful; see the notes after them.", "values": {"electron_phonon_coupling_lambda": 0.4, "lambda_by_the_element_that_moves": {"Nb": 0.22, "B": 0.18}, "three_lowest_branches_share_of_lambda_percent": 17, "most_strongly_coupled_share_of_the_zone_that_gives_half_of_lambda_percent": 45, "superconducting_temperature_K": 0.73, "superconducting_temperature_at_other_mu_star_K": {"0.10": 1.7, "0.16": 0.24}, "superconducting_temperature_anisotropic_K": 0.79, "superconducting_temperature_by_mcmillans_formula_K": 0.87, "superconducting_temperature_by_allen_and_dynes_formula_K": 0.88, "superconducting_gap_meV": 0.11, "london_penetration_depth_nm": 49, "coherence_length_nm": 780, "sommerfeld_coefficient_with_phonon_enhancement_mJ_per_K2_per_mol_of_formula_units": 2.9, "states_of_both_spins_at_fermi_level_per_eV_per_atom": 0.22, "plasma_energy_eV": 4.8, "root_mean_square_fermi_speed_1e6_m_per_s": 0.58, "coupling_weighted_logarithmic_mean_phonon_energy_meV": 39, "coupling_weighted_root_mean_square_phonon_energy_meV": 52, "lambda_times_mean_square_phonon_energy_meV2": 1100, "phonon_energy_below_which_half_of_lambda_lies_meV": 29, "highest_phonon_energy_meV": 120}, "structure": {"cell": {"a": 5.347, "b": 3.078, "c": 16.842, "beta": 93.4}, "sites": [["Nb", "8f", 0.0179, 0.0437, 0.3485], ["B", "8f", 0.1174, 0.4568, 0.55], ["B", "8f", 0.1671, 0.4566, 0.75], ["B", "8f", 0.21, 0.4397, 0.9502]], "relaxed_in": "r²SCAN", "starting_structure": "a calculated one from the Open Quantum Materials Database"}, "ground_state": {"method": "r²SCAN", "program": "dft", "energy_above_hull_meV_per_atom": 94, "magnetic_order": "none"}, "notes_on_the_results": {"notes": ["The values aren't for the structure given, but for the one to which it relaxes again in PBEsol, where its volume is 1.4% smaller.", "The anisotropic transition temperature is from equations that let the gap vary over the Fermi surface, and follow the density of states away from the Fermi level. At a quarter of that temperature, the middle 90% of the states at the Fermi level have gaps of 0.078 to 0.144 meV, a spread of 58% of their mean. With a transition under 1 K, that spread is unsure, and isn't among the values.", "With an eighth of the points on the mesh for the Fermi surface, λ comes out within 1%, and the transition within 0.1 K. The full mesh's density of states is within 3% of the converged one. The phonons' own mesh wasn't refined. The phonons were calculated directly at none of the wavevectors that would double the primitive cell, so an instability there could be missed."]}, "run_times": {"this_property": ["PBEsol single point (16 atoms, 60 k-points): 5 s on 4 vCPUs (Intel Xeon).", "PBEsol single point (16 atoms, 768 k-points): 7 s on 16 vCPUs (Intel Xeon).", "PBEsol relaxation (16 atoms, 288 k-points, 7 steps): 11 s on 16 vCPUs (Intel Xeon).", "PBEsol DFPT electron–phonon coupling with its ground state, Boltzmann resistivity and Eliashberg equations (16 atoms, 405 k-points, 15-point q-mesh, 7,680-point fine k- and q-mesh): 8.4 h on 60 vCPUs (Intel Xeon).", "Together these used 503 vCPU-hours."]}}